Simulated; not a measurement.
{"material": "amorphous Si₅₁N₃₈H₁₁ at 2.671 g/cm³", "family": "covalent amorphous films", "design": {"base": "Si", "second": "H", "second_percent": 11, "third": "N", "third_percent": 38, "fourth": null, "fourth_percent": 0, "packing": 99}, "nominal_atomic_percent": {"H": 11.0, "N": 38.0, "Si": 51.0}, "method": "One cell of this glass, which learned potentials quenched from the melt and DFT then relaxed. One cell's values scatter about the glass's. Springs hindered gas molecules from forming while it was hot, and where there is Si they also hinder any O from bonding to C or H. The density is an input. So fast a quench leaves far more dangling bonds than a real film has, and the composition may really crystallise or unmix. VASP then calculated the cells in r²SCAN+rVV10 at one k-point, without spin. A cell counts as relaxed if no force is over 0.15 eV/Å. A learned potential proposes how the ions follow a strain or a field, and directions in which it slides are pinned. That can leave one cell's modulus a fifth too high. The moduli are Voigt's averages, an upper bound. Neighbours are counted within 0.4 Å of the sum of their covalent radii but not across four-membered rings, and their means are over the atoms other than hydrogen. The mean bond length averages each kind of bond's median, and leaves out bonds to hydrogen. The formation energy is from the elements' crystals and molecules, whose runs had their own cutoff and k-meshes, with no correction. The electrons' responses are plain r²SCAN's. The spectrum is of independent electrons on a finer mesh, with the empty bands raised by HSE06's shift. The index is at 633 nm, from ε∞ in a finite field, with that spectrum's dispersion. A defect's absorption can pull a cell's index below √ε∞.", "check_against_measurements": {"summary": "Against measurements on deposited films, at their measured densities, this method's mean error, and its root-mean-square error in a change, were: Young's modulus 15% high and 31% (9 cases, and 4 with no value); index 31% high and 76% (10 cases, and 7 with no value); dielectric constant κ 4% low and 23% (13 cases, and 1 with no value). Over amorphous materials of all sorts, they were 1% high and 2% for 50 bond lengths, and 1% high and 13% for 53 coordination numbers. The index did no better than predicting no change. No formation energy or thermal conductivity was compared.", "properties": {"Young's modulus": {"bar": "missed, with an error in a change of 31%, against a bar of 22% and 143% for predicting no change", "least_change_taken_as_resolved": "37%"}, "dielectric constant κ": {"bar": "missed, with an error in a change of 23%, against a bar of 15% and 40% for predicting no change", "least_change_taken_as_resolved": "27%"}, "mean bond length": {"bar": "missed, with an error in a change of 2.7% among films, against a bar of 2% and 22% for predicting no change", "least_change_taken_as_resolved": "4%"}, "mean coordination number": {"bar": "missed, with an error in a change of 13% (15% among films), against a bar of 10% and 69% for predicting no change", "least_change_taken_as_resolved": "17%"}}, "failed": {"refractive index": "an error in a change of 76%, against a bar of 3.5% and 18% for predicting no change"}}, "atoms_in_the_cell": {"H": 12, "N": 42, "Si": 56}, "density_g_per_cm3": 2.671, "youngs_modulus_gpa": 182.724, "mean_coordination": 3.571, "mean_bond_length_angstrom": 1.907, "formation_energy_ev_per_atom": -0.619, "pressure_gpa": -0.84, "bulk_modulus_gpa": 113.88, "shear_modulus_gpa": 74.123, "failures": [], "structure_from_the_learned_potential": {"cubic_cell_side_angstrom": 11.055, "positions_angstrom": {"H": [[8.666, 3.228, 8.885], [5.173, 9.643, 5.98], [4.99, 4.975, 8.228], [10.663, 6.423, 8.507], [10.667, 2.084, 8.555], [9.655, 1.157, 6.502], [5.647, 1.847, 10.534], [10.279, 3.374, 5.772], [6.171, 6.175, 4.587], [3.339, 9.788, 8.282], [7.492, 6.109, 2.675], [4.804, 2.83, 9.238]], "N": [[5.232, 0.459, 8.09], [6.821, 3.95, 5.206], [6.637, 3.874, 2.522], [4.614, 3.018, 6.73], [4.173, 4.92, 3.706], [3.831, 9.07, 1.277], [2.507, 4.246, 7.917], [1.17, 4.749, 10.414], [1.056, 10.448, 6.732], [4.586, 7.991, 4.02], [7.616, 0.374, 9.418], [7.809, 10.402, 6.886], [2.801, 1.474, 8.327], [9.946, 9.78, 8.543], [9.843, 0.002, 10.998], [3.81, 0.047, 10.438], [6.193, 10.707, 0.8], [1.392, 2.125, 2.616], [3.623, 6.625, 1.713], [7.125, 8.175, 5.317], [5.756, 10.4, 3.631], [2.037, 2.031, 11.014], [3.813, 3.478, 1.776], [7.029, 1.624, 6.532], [8.424, 7.625, 7.663], [3.807, 0.77, 2.095], [8.045, 8.889, 10.512], [10.398, 2.849, 0.288], [1.191, 10.645, 9.694], [0.49, 0.131, 4.435], [0.826, 10.465, 1.724], [3.243, 10.871, 4.868], [3.981, 6.068, 6.186], [9.83, 1.181, 2.487], [9.761, 9.084, 5.756], [1.555, 2.286, 6.025], [1.475, 4.983, 2.191], [5.098, 2.107, 4.154], [5.482, 9.067, 9.583], [0.421, 2.661, 8.752], [6.211, 7.999, 1.384], [7.87, 2.029, 0.635]], "Si": [[4.418, 1.975, 8.105], [6.808, 1.043, 10.814], [7.927, 4.478, 8.571], [5.895, 2.594, 5.675], [9.85, 4.155, 1.404], [1.212, 7.912, 4.233], [6.439, 9.077, 11.047], [2.396, 0.819, 9.867], [4.294, 10.675, 0.947], [8.9, 9.073, 2.645], [7.111, 10.745, 2.562], [7.866, 3.778, 3.804], [2.156, 5.442, 9.152], [3.12, 9.0, 4.937], [8.429, 1.385, 3.536], [8.879, 10.269, 9.825], [0.736, 3.068, 10.398], [1.719, 0.59, 5.585], [6.958, 7.191, 6.823], [3.052, 7.694, 0.389], [2.771, 2.118, 1.565], [0.656, 7.839, 0.289], [4.032, 4.606, 7.172], [9.513, 1.473, 0.797], [0.563, 3.663, 2.956], [9.189, 6.427, 8.696], [7.621, 5.009, 6.341], [0.607, 3.66, 5.275], [8.971, 9.199, 7.253], [8.394, 7.127, 10.69], [4.467, 10.32, 9.057], [0.404, 0.703, 2.825], [0.641, 9.765, 8.276], [8.379, 0.713, 5.852], [4.416, 0.552, 3.754], [1.325, 7.327, 7.839], [4.68, 7.902, 2.2], [0.24, 8.858, 2.312], [5.02, 3.512, 3.049], [7.493, 3.765, 1.011], [8.763, 8.078, 4.681], [0.229, 9.691, 5.337], [7.781, 7.267, 1.817], [4.725, 6.207, 4.652], [5.239, 7.725, 8.402], [0.524, 6.073, 5.715], [0.531, 5.572, 0.782], [6.9, 0.439, 7.818], [3.188, 5.072, 2.284], [1.762, 2.684, 7.69], [5.823, 9.107, 4.785], [4.298, 6.24, 9.901], [9.334, 5.756, 4.888], [3.435, 7.658, 6.904], [6.597, 5.309, 10.382], [0.314, 10.207, 0.08]]}}, "structure_relaxed_by_dft": {"cubic_cell_side_angstrom": 11.055, "positions_angstrom": {"H": [[8.631, 3.244, 8.878], [5.175, 9.61, 5.971], [4.973, 4.973, 8.262], [10.679, 6.351, 8.544], [10.525, 2.682, 8.476], [9.639, 1.151, 6.375], [5.609, 1.827, 10.534], [10.377, 3.516, 5.932], [6.2, 6.141, 4.557], [3.332, 9.755, 8.271], [7.5, 6.038, 2.671], [4.866, 2.842, 9.241]], "N": [[5.215, 0.451, 8.088], [6.871, 3.925, 5.1], [6.546, 3.763, 2.381], [4.648, 3.037, 6.729], [4.18, 4.921, 3.673], [3.848, 9.059, 1.276], [2.51, 4.254, 7.929], [1.144, 4.736, 10.443], [1.07, 10.467, 6.754], [4.62, 7.962, 4.022], [7.586, 0.335, 9.414], [7.802, 10.387, 6.904], [2.812, 1.506, 8.37], [9.952, 9.777, 8.559], [9.834, 11.051, 11.005], [3.816, 0.028, 10.44], [6.185, 10.68, 0.811], [1.353, 2.141, 2.66], [3.615, 6.625, 1.701], [7.164, 8.17, 5.315], [5.727, 10.384, 3.621], [1.99, 1.993, 11.046], [3.734, 3.471, 1.771], [6.999, 1.586, 6.494], [8.448, 7.621, 7.674], [3.781, 0.76, 2.1], [8.047, 8.866, 10.523], [10.379, 2.87, 0.367], [1.208, 10.622, 9.72], [0.49, 0.149, 4.458], [0.818, 10.473, 1.757], [3.248, 10.872, 4.89], [4.017, 6.077, 6.185], [9.789, 1.142, 2.493], [9.757, 9.15, 5.766], [1.585, 2.313, 6.049], [1.459, 5.004, 2.204], [5.06, 2.109, 4.145], [5.509, 9.055, 9.559], [0.427, 2.59, 8.801], [6.222, 7.961, 1.39], [7.865, 2.015, 0.584]], "Si": [[4.436, 1.99, 8.113], [6.788, 1.026, 10.798], [7.895, 4.466, 8.429], [5.912, 2.61, 5.635], [9.77, 4.135, 1.572], [1.242, 7.954, 4.283], [6.43, 9.05, 11.052], [2.393, 0.812, 9.887], [4.286, 10.671, 0.953], [8.903, 9.023, 2.634], [7.087, 10.666, 2.545], [7.848, 3.66, 3.609], [2.138, 5.435, 9.181], [3.141, 9.021, 4.976], [8.35, 1.298, 3.496], [8.873, 10.257, 9.829], [0.699, 3.049, 10.451], [1.719, 0.623, 5.607], [7.015, 7.144, 6.795], [3.054, 7.702, 0.388], [2.714, 2.103, 1.594], [0.663, 7.834, 0.306], [4.039, 4.613, 7.177], [9.501, 1.473, 0.8], [0.552, 3.718, 3.022], [9.202, 6.388, 8.67], [7.741, 4.992, 6.175], [0.675, 3.758, 5.33], [8.978, 9.201, 7.271], [8.353, 7.088, 10.671], [4.458, 10.3, 9.052], [0.37, 0.72, 2.856], [0.642, 9.775, 8.296], [8.344, 0.665, 5.806], [4.402, 0.549, 3.757], [1.365, 7.354, 7.871], [4.689, 7.881, 2.204], [0.268, 8.846, 2.338], [4.978, 3.481, 3.003], [7.455, 3.751, 0.91], [8.82, 8.076, 4.705], [0.232, 9.726, 5.364], [7.797, 7.207, 1.813], [4.754, 6.178, 4.643], [5.293, 7.699, 8.39], [0.543, 6.208, 5.796], [0.472, 5.544, 0.813], [6.881, 0.428, 7.807], [3.165, 5.074, 2.276], [1.755, 2.688, 7.723], [5.853, 9.089, 4.777], [4.287, 6.248, 9.891], [9.521, 5.824, 4.792], [3.469, 7.667, 6.937], [6.562, 5.312, 10.276], [0.31, 10.223, 0.107]]}}, "run_times": ["melt and quenches on learned NEPs in LAMMPS, and an anneal on PET-MAD-S 1.6, 6 runs (106 to 110 atoms): 4,641 to 6,155 s each on 4 vCPUs (AMD EPYC).", "r²SCAN+rVV10 relaxation in VASP, 6 runs (106 to 110 atoms): 392 to 1,032 s each on 16 vCPUs (AMD EPYC, Intel Xeon).", "r²SCAN response to a field in VASP, 4 runs (106 to 110 atoms): 747 to 1,849 s each on 16 vCPUs (AMD EPYC, Intel Xeon).", "r²SCAN+rVV10 force constants in VASP, 4 runs (106 to 110 atoms): 442 to 958 s each on 16 vCPUs (AMD EPYC).", "r²SCAN+rVV10 elastic constants in VASP, 6 runs (106 to 110 atoms): 656 to 1,627 s each on 16 vCPUs (AMD EPYC, Intel Xeon).", "HSE06 levels in VASP, 4 runs (106 to 110 atoms): 80 to 172 s each on 16 vCPUs (AMD EPYC, Intel Xeon).", "r²SCAN optical spectrum in VASP, 4 runs (106 to 110 atoms): 252 to 627 s each on 16 vCPUs (AMD EPYC, Intel Xeon)."]}